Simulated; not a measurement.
{"formula": "LiNpClF4", "space_group": "C2/m", "property": "effective masses", "method": {"name": "r²SCAN without spin–orbit coupling or phonons, as the bare bands' conductivity masses, averaged over each edge's carriers at 300 K", "program": "The DFT code and BoltzTraP2 26.3.1"}, "notes": ["A carrier's mass is the harmonic mean over directions.", "The distance to the next band is the least at one k-point, among the states within 0.1 eV of the edge.", "A density-of-states mass is that of one band with both spins which would hold as many carriers.", "The moments are held in their order, which a real crystal may have lost at 300 K. Another order, even of nearly the same energy, can halve or double a heavy mass.", "Values are capped at 50 mₑ. A heavier mass is only rough, and the interpolation's noise can make it far too light.", "In reality an actinide's 5f bands are much changed by spin–orbit coupling and by correlation, which are left out, so the figures for any edge that is made of them are only a rough guide.", "Coordinates of k are in the reciprocal axes of the conventional cell.", "The remaining notes are on the crystal's structure and ground state.", "A partly filled 5f shell has several states in r²SCAN, and a calculation can end in one that is up to 0.1 eV per atom above the lowest, with another gap and another ranking of the magnetic orders.", "The ground state's moments on neptunium are the spins alone, without the orbital moments that spin–orbit coupling brings. The real moments on neptunium, and their order, may be quite different, or they may vanish.", "r²SCAN puts the filled 5f levels of neptunium too high and the empty ones too low, so the real gap may be much wider than r²SCAN's, as it was by 1.5 to 2 eV in our tests of three dioxides.", "r²SCAN can choose the wrong magnetic order, or give one to a crystal that really has none."], "caution": "Some of these results are doubtful; see the notes after them.", "structure": {"cell": {"a": 10.267, "b": 7.095, "c": 6.885, "beta": 107.55}, "sites": [["Li", "4i", 0.13, 0, 0.2738], ["Np", "4i", 0.2706, 0, 0.8743], ["Cl", "4i", 0.4946, 0, 0.2358], ["F", "4i", 0.0557, 0, 0.8256], ["F", "4i", 0.198, 0, 0.5516], ["F", "8j", 0.2126, 0.1882, 0.148]], "relaxed_in": "r²SCAN", "starting_structure": "a calculated one from the Alexandria database"}, "values": {"electron_mass_mₑ": 19, "electron_masses_by_direction_mₑ": {"along a": 10, "along b": 17, "normal to the ab plane": "over 50"}, "electron_density_of_states_mass_mₑ": 9.6, "effective_density_of_conduction_states_at_300_K_per_cm3": 7.5e+20, "conduction_bottom_at": "zone-boundary point k = (1, 0, −0.5)", "distance_to_the_next_conduction_band_of_its_spin_eV": 0.17, "distance_to_the_conduction_bottom_of_the_other_spin_eV": 0.75, "hole_mass_mₑ": 23, "hole_masses_by_direction_mₑ": {"along a": 14, "normal to the ab plane": 29, "along b": 36}, "hole_density_of_states_mass_mₑ": 12, "effective_density_of_valence_states_at_300_K_per_cm3": 1.1e+21, "valence_top_at": "near k = (0.62, 0, −0.39)", "distance_to_the_next_valence_band_of_its_spin_eV": 0.01, "distance_to_the_valence_top_of_the_other_spin_eV": 1.08}, "ground_state": {"method": "r²SCAN", "program": "dft", "energy_above_hull_meV_per_atom": 17, "magnetic_order": "ferromagnetic", "kind_of_order_is_decided_in_this_method": false}, "notes_on_the_results": {"notes": ["Electrons, whose edge lies at the zone-boundary point k = (1, 0, −0.5): 10.4 mₑ along a, 17.1 along b and 810 normal to the ab plane, with a harmonic mean of 19.3. Their density-of-states mass, that of one band with both spins which would hold as many carriers as all their valleys do, is 9.59 mₑ. At the edge's own wavevector, the next band of its spin lies 0.36 eV higher. Among the states within 0.1 eV of the edge, that vertical distance falls to about 0.17 eV. The other spin's edge lies about 0.75 eV higher.", "The valence band comes within 0.02 eV of its top at the zone-boundary point k = (1, 0, −0.5) too.", "The gap of these bands, 1.47 eV, is well under HSE06's, 3.60, so their edges may be other states than the real ones, or have other shapes.", "The remaining notes are on the crystal's structure and ground state.", "The magnetic order is undecided, since the lowest states are too close to rank with confidence.", "The gap depends on the order: in r²SCAN and on the same k-points, another state, with opposed spins and no net moment, has a gap that is 0.17 eV wider."], "on_the_method": {"known_error": "We have no test on magnets or on bands as narrow as its electrons' and holes', whose masses depend strongly on the functional, and whose real carriers often hop as small polarons."}}, "run_times": {"this_property": ["r²SCAN single point with band energies, 6 runs (14 atoms, 180 k-points, spin-polarised): from 33 s (bands at 2 k-points) to 91 s (bands at 191 k-points) on 16 vCPUs (Intel Xeon), summing to 6.7 min.", "BoltzTraP2, band interpolation and Boltzmann transport (14 atoms, 12 bands, 232 irreducible k-points): 11 s on 4 vCPUs (Intel Xeon).", "Together these used 1.8 vCPU-hours."]}}